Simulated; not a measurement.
{"formula": "Li4MgPt2Zn", "space_group": "P-4m2", "property": "plasma frequency and Fermi velocity", "method": {"name": "r²SCAN", "program": "The DFT code and BoltzTraP2 26.3.1", "known_error": "In our tests on 28 metals, its plasma frequencies missed the measured ones by 13% in the median and were mostly too high, most of all in the magnets Fe and FeSn, at 1.7 and 2.6 times the measured."}, "notes": ["BoltzTraP2 interpolated the bands from 432 irreducible k-points. The sums over the Fermi surface are at 300 K, without spin–orbit coupling. The plasma frequency is Drude's, unscreened. All electrons are taken to have one mean free path λ, which isn't calculated. Correlations that make electrons heavier are left out."], "values": {"plasma_frequency_eV": 5.18, "rms_fermi_velocity_1e5_m_per_s": 7.45, "resistivity_times_mean_free_path_1e-16_ohm_m2": 14.9, "lowest_plasma_frequency_eV": 4.9, "highest_plasma_frequency_eV": 5.31, "resistivity_times_mean_free_path_along_best_axis_1e-16_ohm_m2": 14.2, "resistivity_times_mean_free_path_along_worst_axis_1e-16_ohm_m2": 16.5}, "structure": {"cell": {"a": 4.282, "c": 6.262}, "sites": [["Li", "1a", 0, 0, 0], ["Li", "1c", 0.5, 0.5, 0.5], ["Li", "2g", 0, 0.5, 0.2706], ["Mg", "1b", 0.5, 0.5, 0], ["Pt", "2g", 0, 0.5, 0.7377], ["Zn", "1d", 0, 0, 0.5]], "relaxed_in": "r²SCAN", "starting_structure": "a calculated one from the Open Quantum Materials Database"}, "ground_state": {"method": "r²SCAN", "program": "dft", "energy_above_hull_meV_per_atom": 5, "magnetic_order": "none"}, "notes_on_the_results": {"notes": ["The plasma frequency is 5.31 eV in the ab plane and 4.90 along c, with a root mean square of 5.18. On their own k-mesh, these sums have 0.27 states per eV and atom at the Fermi level.", "The resistivity times λ is 14.2 × 10⁻¹⁶ Ω m² in the ab plane and 16.5 along c, with a harmonic mean of 14.9."]}, "run_times": {"this_property": ["r²SCAN single point with band energies, 2 runs (8 atoms, 392 k-points): 16 s (bands at 168 k-points) and 21 s (bands at 75 k-points) on 4 vCPUs (Intel Xeon).", "r²SCAN single point with band energies, 3 runs (8 atoms, 392 k-points): from 9 s (bands at 320 k-points) to 11 s (bands at 432 k-points) on 16 vCPUs (Intel Xeon), summing to 31 s.", "BoltzTraP2, band interpolation and Boltzmann transport, 3 runs (8 atoms, 6 bands): from 11 s (432 irreducible k-points) to 16 s (75 irreducible k-points) on 4 vCPUs (AMD EPYC), summing to 39 s.", "Together these used 13 vCPU-minutes."]}}